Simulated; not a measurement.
{"formula": "NiCu2Zn5", "space_group": "I4/mmm", "property": "optical response and colour of a metal", "method": {"name": "r²SCAN", "program": "dft", "known_error": "In our tests on 21 metals, its reflectance near 633 nm missed the measured one by 4 percentage points in the median, but by 19 to 28 in copper, TiN and AuAl₂, and in an earlier test by 38 in VN."}, "notes": ["The spectrum is that of independent particles, without local fields or spin–orbit coupling. The free electrons' damping isn't calculated, but taken as 0.1 eV. The transitions between bands are smeared by 0.1 eV, and their lifetimes, which would smooth peaks and dips, are left out.", "A reflectance is a flat surface's at normal incidence, and the colour is that of its mirror reflection in daylight. They and ε are means over polarisations. The film is free-standing and has that mean ε, and the sunlight is AM1.5G. The sphere is far smaller than the wavelength, and a value for a range is a mean over photon energy. The dip is the lowest clear local minimum from 390 to 750 nm, and its place is only rough.", "r²SCAN puts the filled d bands of Cu too high, so any transitions from them begin too low, in a true metal by some tenths of an eV.", "The lowest plasmon is taken as the first energy at which ε₁ rises through zero with an ε₂ under 2, or under 5 if that zero is sharp. The strongest peak of energy loss can lie far higher. Over 8 eV ε₁ often grazes zero, so the plasmon can be many eV wide, and another zero could have counted. Its energy hasn't been tested against measurement."], "structure": {"cell": {"a": 3.759, "c": 14.16}, "sites": [["Ni", "2a", 0, 0, 0], ["Cu", "4e", 0, 0, 0.2481], ["Zn", "2b", 0, 0, 0.5], ["Zn", "8g", 0, 0.5, 0.1263]], "relaxed_in": "r²SCAN", "starting_structure": "a calculated one from the Alexandria database"}, "values": {"unscreened_plasma_energy_of_free_electrons_eV": 8.01, "least_unscreened_plasma_energy_over_polarisations_eV": 7.61, "polarisation_of_plasmon_and_onset": "none, as they are those of the mean ε", "lowest_plasmon_eV": 13.02, "interband_onset_eV": null, "reflectance_percent": {"450 nm": 61, "550 nm": 58, "633 nm": 52, "650 nm": 53}, "permittivity_at_633_nm": {"ε1": -3.1, "ε2": 14}, "dip_in_reflectance": {"wavelength_nm": 630, "reflectance_percent": 52}, "interband_ε2": {"0.5 eV": 63, "0.75 eV": 18, "1 eV": 8.8, "1.25 eV": 7.1, "1.5 eV": 7.2, "2 eV": 15, "3 eV": 12, "5 eV": 7.0}, "plasmonic_quality_−ε1/ε2_at_633_nm": 0.22, "colour_CIELAB": {"L*": 80, "a*": -2, "b*": -4, "C*": 4}, "sunlight_absorbed_by_an_opaque_piece_percent": 26, "daylight_through_a_10_nm_film_percent": 24, "width_of_hyperbolic_range_eV": 0.0, "absorption_of_a_small_sphere_in_water_um2_per_um3": {"400 to 700 nm": 17, "700 to 1350 nm": 3.6}, "mean_interband_ε2_from_800_to_2500_nm": 15}, "ground_state": {"method": "r²SCAN", "program": "dft", "energy_above_hull_meV_per_atom": 28, "magnetic_order": "none"}, "notes_on_the_results": {"notes": ["The free electrons' plasma energy is 8.01 eV (8.2 across c and 7.6 along c). With the transitions between bands, the lowest plasmon lies at 13.02 eV, where the mean ε₁ rises through zero and ε₂, with the free electrons' part, is 1.2.", "Up to 8 eV, the mean ε₂ of the transitions between bands has a local peak of 18 at 2.3 eV. It is already over 1 at 0.3 eV, the lowest energy that is looked at, so no onset is given. A clear window, in which it stays under 1 just above the plasmon, is looked for only where the plasmon lies under 5 eV.", "At 633 nm, depending on the polarisation, it reflects 49% across c and 59% along c, a contrast of 10 points.", "Between 0.5 and 5 eV, a small sphere of it in water absorbs with its most prominent peak at 1.84 eV, where its cross-section for each volume is 19 μm² per μm³ and ε is −5.6 + 8.4i for the polarisation that absorbs most. By 5 eV that cross-section has risen further, to 73. The sphere's plasmon needs ε₁ near −3.5 and a small ε₂."]}, "run_times": {"this_property": ["r²SCAN single point with independent-particle optics (8 atoms, 576 k-points, 98 bands, k·p interpolation between the k-points): 73 s on 4 vCPUs (AMD EPYC)."]}}